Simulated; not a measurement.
{"material": "amorphous HfO₂ on InGaSb₂", "family": "amorphous insulators on silicon, germanium and other cubic channels", "design": {"channel": "InGaSb2", "host": "Hf", "guest": null, "share": 0.5, "nitrogen": 0}, "what": "one periodic stack of amorphous HfO₂ and InGaSb₂(001), with two interfaces", "formula": "Ga24Hf54In24O120Sb40", "method": "A stack is periodic, with two abrupt interfaces on InGaSb₂(001), and has no native oxide, interlayer, hydrogen or fixed charge. Both of the channel's faces end in Ga and In. The insulator has just enough extra anions to take the electrons of the faces' cut bonds. The channel is an unstrained, ordered cell of eight atoms, and not a random alloy. The insulator was melted and quenched between the faces by the learned potential PET-MAD, with every mass set to 25 u, under restraints that keep the channel whole, its back bonds free of anions, the anions apart and the film unpolarised. Then r²SCAN relaxed it for up to about eight steps at one k-point, with the channel's inner planes held, and lined up the two sides by the potentials at their atoms. The insulator's edges are medians over 6 cells of the glass alone, which PET-MAD quenched and r²SCAN relaxed. They are from PBE0 with 1/ε∞ of exact exchange, in one snapshot of PET-MAD's zero-point and 300 K vibrations. The channel's edges are HSE06's at r²SCAN's lattice, with the valence edge raised as spin–orbit coupling raises r²SCAN's. The code is our DFT code, but for the channel's lattice and spin–orbit shift and the glass's ε∞, which are VASP's.", "check_against_measurements": {"summary": "This method failed its check, against internal photoemission from one group on 12 channels and photoemission from seven groups on silicon. Between channels, a change in the insulator's conduction edge over the channel's valence edge was 0.68 eV off (root mean square), where 0.5 was allowed and predicting no change gives 0.70. A change of insulator was 0.69 eV off for electrons, against 0.64, and 0.87 for holes, against 0.92. Without silica, both were about twice as far off as predicting no change. Against internal photoemission, the conduction edges of insulators other than silica lay 0.5 eV too low on silicon, on average, and 0.5 eV too high on germanium. Barriers for holes were 0.7 eV too high on average, and Al₂O₃'s and HfO₂'s on silicon 0.9 to 2.3 eV too high. Nine of the alloy channels weren't compared, SiGe among them. The channel's gap, which the barrier for electrons subtracts, is unchecked, as are the density, the permittivity and the bonds.", "properties": {}}, "caveats": ["The potential feels no long-range field, and it sets where the ions near the interface end up, and so the interface's dipole. Melting eight pairs again in r²SCAN moved their mean barriers by up to 0.7 eV, and the standard errors leave that out.", "A stack has a gap if r²SCAN gives it over 0.3 eV at its one k-point. The others are averaged in, and the mean is unsound if they are the majority.", "By our own rule, a cell is partly crystallised if its cations' strongest Bragg peak is over half a perfect crystal's. Glassy ones have 0.15 to 0.4 of it, and some lie between.", "The hybrid's gaps of these glasses can miss those of real films by about 2 eV either way. Silica's is 9.9 eV against a measured 8.9 (Afanas'ev and Stesmans, 2000)."], "caution": "Some of these results are doubtful; see the notes after them.", "this_stack": {"electron_barrier_ev": 2.961, "hole_barrier_ev": 3.152, "r2scan_gap_at_one_k_point_ev": 0.89}, "mean_of_all_stacks": {"electron_barrier_ev": 2.928, "hole_barrier_ev": 3.184, "percent_with_a_gap": 100.0}, "partly_crystallised": false, "strongest_bragg_peak_of_the_cations": 0.194, "mean_atom_of_the_channel_faces": {"bonds_to_insulator_anions": 2.125, "bonds_to_insulator_cations": 0.0, "bonds_along_the_face": 0.0, "share_with_under_four_bonds": 0.062}, "largest_force_left_ev_angstrom": 0.2, "quench_ps": 13.8, "structure_from_learned_potential": {"lattice_angstrom": [[12.697, 0.0, 0.0], [0.0, 12.697, 0.0], [0.0, 0.0, 32.687]], "sites_fractional": [["Ga", 0.0013, 0.9768, 0.4738], ["In", 0.2711, 0.2675, 0.4725], ["Ga", 0.0198, 0.5053, 0.4978], ["In", 0.2276, 0.6941, 0.4912], ["Ga", 0.5458, 0.0294, 0.4982], ["In", 0.7468, 0.2119, 0.4827], ["Ga", 0.486, 0.4476, 0.5001], ["In", 0.7983, 0.7899, 0.4796], ["Sb", 0.1097, 0.3852, 0.4369], ["Sb", 0.4054, 0.1175, 0.4396], ["Sb", 0.126, 0.8451, 0.4349], ["Sb", 0.3966, 0.6061, 0.447], ["Sb", 0.6195, 0.3661, 0.4428], ["Sb", 0.8928, 0.1174, 0.431], ["Sb", 0.6195, 0.8821, 0.4429], ["Sb", 0.8983, 0.6262, 0.4362], ["Ga", 0.0026, 0.2539, 0.3873], ["In", 0.2531, 0.9967, 0.3921], ["Ga", 0.998, 0.7466, 0.3848], ["In", 0.2553, 0.506, 0.3904], ["Ga", 0.5033, 0.2498, 0.3893], ["In", 0.7461, 0.9965, 0.3879], ["Ga", 0.5003, 0.749, 0.3932], ["In", 0.7514, 0.5039, 0.3917], ["Sb", 0.1164, 0.125, 0.3399], ["Sb", 0.3836, 0.375, 0.3399], ["Sb", 0.1164, 0.625, 0.3399], ["Sb", 0.3836, 0.875, 0.3399], ["Sb", 0.6164, 0.125, 0.3399], ["Sb", 0.8836, 0.375, 0.3399], ["Sb", 0.6164, 0.625, 0.3399], ["Sb", 0.8836, 0.875, 0.3399], ["Ga", 0.0, 0.0, 0.2913], ["In", 0.25, 0.25, 0.2913], ["Ga", 0.0, 0.5, 0.2913], ["In", 0.25, 0.75, 0.2913], ["Ga", 0.5, 0.0, 0.2913], ["In", 0.75, 0.25, 0.2913], ["Ga", 0.5, 0.5, 0.2913], ["In", 0.75, 0.75, 0.2913], ["Sb", 0.1164, 0.375, 0.2428], ["Sb", 0.3836, 0.125, 0.2428], ["Sb", 0.1164, 0.875, 0.2428], ["Sb", 0.3836, 0.625, 0.2428], ["Sb", 0.6164, 0.375, 0.2428], ["Sb", 0.8836, 0.125, 0.2428], ["Sb", 0.6164, 0.875, 0.2428], ["Sb", 0.8836, 0.625, 0.2428], ["Ga", 0.0, 0.25, 0.1942], ["In", 0.25, 0.0, 0.1942], ["Ga", 0.0, 0.75, 0.1942], ["In", 0.25, 0.5, 0.1942], ["Ga", 0.5, 0.25, 0.1942], ["In", 0.75, 0.0, 0.1942], ["Ga", 0.5, 0.75, 0.1942], ["In", 0.75, 0.5, 0.1942], ["Sb", 0.1164, 0.125, 0.1457], ["Sb", 0.3836, 0.375, 0.1457], ["Sb", 0.1164, 0.625, 0.1457], ["Sb", 0.3836, 0.875, 0.1457], ["Sb", 0.6164, 0.125, 0.1457], ["Sb", 0.8836, 0.375, 0.1457], ["Sb", 0.6164, 0.625, 0.1457], ["Sb", 0.8836, 0.875, 0.1457], ["Ga", 0.9831, 0.0097, 0.094], ["In", 0.2557, 0.2396, 0.0963], ["Ga", 0.9983, 0.5008, 0.0971], ["In", 0.2411, 0.7567, 0.0963], ["Ga", 0.5036, 0.0001, 0.0987], ["In", 0.7598, 0.2403, 0.0979], ["Ga", 0.4969, 0.504, 0.1019], ["In", 0.7528, 0.7518, 0.0959], ["Sb", 0.1111, 0.3663, 0.0516], ["Sb", 0.3994, 0.1267, 0.0457], ["Sb", 0.1068, 0.8716, 0.0411], ["Sb", 0.3882, 0.6288, 0.0547], ["Sb", 0.6193, 0.3817, 0.0606], ["Sb", 0.8934, 0.1462, 0.042], ["Sb", 0.6343, 0.8999, 0.0501], ["Sb", 0.8846, 0.6236, 0.0457], ["Ga", 0.9852, 0.3505, 0.9876], ["In", 0.2959, 0.9546, 0.0096], ["Ga", 0.0317, 0.7028, 0.9964], ["In", 0.2573, 0.4932, 0.0135], ["Ga", 0.5186, 0.2756, 0.0056], ["In", 0.7145, 0.0756, 0.9949], ["Ga", 0.5007, 0.7699, 0.0166], ["In", 0.7589, 0.4724, 0.006], ["O", 0.4152, 0.8629, 0.9836], ["O", 0.3521, 0.707, 0.8449], ["O", 0.0104, 0.2657, 0.9431], ["O", 0.2069, 0.2216, 0.8244], ["O", 0.3134, 0.9443, 0.6921], ["O", 0.2775, 0.7416, 0.7069], ["O", 0.8219, 0.2959, 0.9078], ["O", 0.7876, 0.006, 0.5874], ["Hf", 0.5303, 0.5232, 0.6737], ["O", 0.2077, 0.3583, 0.5996], ["O", 0.5454, 0.6657, 0.812], ["Hf", 0.6242, 0.964, 0.6471], ["Hf", 0.477, 0.2009, 0.7231], ["O", 0.8113, 0.0698, 0.9419], ["O", 0.3829, 0.599, 0.7617], ["O", 0.5155, 0.3396, 0.8968], ["O", 0.9031, 0.5716, 0.5192], ["Hf", 0.8236, 0.9269, 0.729], ["O", 0.0546, 0.0386, 0.9137], ["Hf", 0.7332, 0.1537, 0.5789], ["O", 0.3997, 0.915, 0.8976], ["O", 0.2127, 0.2968, 0.6793], ["Hf", 0.1419, 0.4988, 0.5783], ["Hf", 0.8863, 0.3137, 0.671], ["O", 0.1038, 0.0336, 0.5052], ["O", 0.6747, 0.4709, 0.9478], ["O", 0.0332, 0.9626, 0.5792], ["Hf", 0.887, 0.8986, 0.5675], ["O", 0.5632, 0.7554, 0.8885], ["O", 0.6912, 0.3715, 0.8553], ["Hf", 0.1847, 0.3207, 0.7398], ["O", 0.0097, 0.6578, 0.6898], ["Hf", 0.441, 0.4408, 0.761], ["O", 0.5138, 0.6943, 0.6889], ["Hf", 0.3973, 0.4267, 0.9243], ["O", 0.1315, 0.9626, 0.7412], ["Hf", 0.2557, 0.8805, 0.7467], ["Hf", 0.7126, 0.0391, 0.893], ["O", 0.7489, 0.6034, 0.5895], ["O", 0.4344, 0.1877, 0.8362], ["O", 0.0796, 0.3613, 0.7912], ["O", 0.8117, 0.4183, 0.572], ["Hf", 0.0159, 0.5141, 0.6667], ["Hf", 0.365, 0.8654, 0.8435], ["O", 0.6355, 0.2918, 0.5795], ["O", 0.434, 0.943, 0.6267], ["O", 0.5486, 0.4979, 0.5474], ["O", 0.8764, 0.7936, 0.7551], ["O", 0.6413, 0.7989, 0.7674], ["O", 0.6522, 0.1833, 0.88], ["Hf", 0.3919, 0.8677, 0.572], ["O", 0.8848, 0.0735, 0.7329], ["O", 0.8452, 0.1001, 0.8663], ["O", 0.2339, 0.198, 0.5286], ["Hf", 0.415, 0.6172, 0.593], ["O", 0.2482, 0.1632, 0.6055], ["Hf", 0.3303, 0.2793, 0.5682], ["O", 0.1593, 0.0792, 0.6646], ["O", 0.4921, 0.731, 0.5568], ["O", 0.8894, 0.7874, 0.6161], ["O", 0.8671, 0.4689, 0.6658], ["O", 0.9654, 0.9216, 0.6919], ["O", 0.8493, 0.3408, 0.0027], ["O", 0.7047, 0.9155, 0.8575], ["O", 0.0468, 0.0356, 0.8227], ["Hf", 0.9941, 0.7906, 0.661], ["O", 0.9936, 0.1912, 0.6736], ["O", 0.4681, 0.5632, 0.9172], ["O", 0.9366, 0.8556, 0.8832], ["O", 0.0025, 0.6846, 0.9405], ["O", 0.993, 0.4646, 0.9495], ["O", 0.6248, 0.1137, 0.625], ["O", 0.2536, 0.4662, 0.9495], ["Hf", 0.314, 0.0507, 0.644], ["O", 0.7489, 0.9267, 0.6778], ["O", 0.5114, 0.3003, 0.7706], ["O", 0.7892, 0.6924, 0.8359], ["O", 0.1454, 0.6108, 0.9917], ["O", 0.0209, 0.3895, 0.7122], ["Hf", 0.7584, 0.1726, 0.75], ["O", 0.6252, 0.8365, 0.6139], ["Hf", 0.9606, 0.3894, 0.8945], ["Hf", 0.908, 0.6692, 0.7881], ["O", 0.4683, 0.9554, 0.5345], ["O", 0.3703, 0.7517, 0.6206], ["Hf", 0.0594, 0.9386, 0.8684], ["O", 0.264, 0.7872, 0.5442], ["O", 0.894, 0.2166, 0.7922], ["O", 0.4337, 0.3915, 0.7001], ["O", 0.6528, 0.1104, 0.5209], ["Hf", 0.4104, 0.8176, 0.6766], ["O", 0.1052, 0.443, 0.8798], ["O", 0.3137, 0.2084, 0.7452], ["Hf", 0.5276, 0.2491, 0.6227], ["O", 0.7012, 0.0079, 0.7584], ["O", 0.6095, 0.4055, 0.6442], ["O", 0.6304, 0.5666, 0.87], ["Hf", 0.5145, 0.8622, 0.9323], ["O", 0.8806, 0.5376, 0.884], ["Hf", 0.6662, 0.4545, 0.5882], ["O", 0.0042, 0.7668, 0.5522], ["Hf", 0.1723, 0.6966, 0.8393], ["O", 0.1275, 0.7961, 0.632], ["O", 0.8114, 0.5333, 0.7839], ["O", 0.0434, 0.1874, 0.5816], ["Hf", 0.5242, 0.6905, 0.7512], ["O", 0.1928, 0.8548, 0.8575], ["Hf", 0.6319, 0.624, 0.9273], ["O", 0.7673, 0.6973, 0.9251], ["Hf", 0.208, 0.4159, 0.8318], ["Hf", 0.8962, 0.6463, 0.5701], ["Hf", 0.7662, 0.5134, 0.8424], ["O", 0.4998, 0.45, 0.8199], ["O", 0.4041, 0.3547, 0.6178], ["O", 0.1673, 0.5197, 0.6407], ["O", 0.1955, 0.7556, 0.779], ["Hf", 0.132, 0.8366, 0.5757], ["O", 0.6311, 0.1867, 0.7126], ["O", 0.2232, 0.4803, 0.7158], ["O", 0.0002, 0.5586, 0.7641], ["O", 0.8912, 0.9184, 0.5051], ["O", 0.2502, 0.9641, 0.5857], ["O", 0.9891, 0.241, 0.8657], ["O", 0.0387, 0.4049, 0.5425], ["O", 0.0089, 0.6943, 0.8363], ["Hf", 0.1162, 0.2299, 0.6358], ["O", 0.8846, 0.3928, 0.8325], ["O", 0.4265, 0.1567, 0.6655], ["O", 0.5647, 0.7282, 0.9679], ["O", 0.0956, 0.1821, 0.7491], ["O", 0.2965, 0.3873, 0.7806], ["O", 0.5686, 0.5977, 0.6164], ["Hf", 0.5526, 0.9419, 0.7597], ["Hf", 0.0445, 0.0634, 0.7091], ["Hf", 0.2895, 0.4248, 0.6556], ["O", 0.3881, 0.5523, 0.6506], ["Hf", 0.6426, 0.719, 0.5789], ["O", 0.1317, 0.582, 0.5209], ["O", 0.6158, 0.9782, 0.9388], ["Hf", 0.4636, 0.5821, 0.8535], ["O", 0.6865, 0.2173, 0.8023], ["O", 0.185, 0.6493, 0.8952], ["Hf", 0.663, 0.3182, 0.9211], ["O", 0.6272, 0.2242, 0.9705], ["O", 0.5374, 0.9248, 0.6959], ["O", 0.8268, 0.2405, 0.6197], ["O", 0.4474, 0.183, 0.5788], ["O", 0.1966, 0.5601, 0.8066], ["O", 0.0054, 0.5732, 0.6036], ["O", 0.3335, 0.4589, 0.8668], ["Hf", 0.5526, 0.2901, 0.8326], ["Hf", 0.8065, 0.2468, 0.8435], ["O", 0.4291, 0.8246, 0.748], ["O", 0.4676, 0.0775, 0.7609], ["O", 0.4282, 0.3604, 0.9781], ["O", 0.306, 0.9712, 0.7997], ["O", 0.0091, 0.3586, 0.6279], ["Hf", 0.6467, 0.786, 0.8335], ["Hf", 0.9419, 0.1432, 0.9161], ["Hf", 0.9352, 0.4159, 0.7669], ["Hf", 0.147, 0.0861, 0.5579], ["Hf", 0.3273, 0.1351, 0.7993], ["Hf", 0.0485, 0.1859, 0.8098], ["O", 0.3752, 0.3583, 0.5151], ["O", 0.7745, 0.7735, 0.5459], ["O", 0.8387, 0.217, 0.5373], ["O", 0.8243, 0.312, 0.7284], ["Hf", 0.9, 0.7063, 0.8934], ["O", 0.2933, 0.5456, 0.5706], ["Hf", 0.124, 0.5531, 0.9337], ["O", 0.5123, 0.8923, 0.8195], ["Hf", 0.2358, 0.6207, 0.7447], ["Hf", 0.9267, 0.3171, 0.5726], ["O", 0.5643, 0.5342, 0.7347]]}, "structure_after_r2scan": {"lattice_angstrom": [[12.697, 0.0, 0.0], [0.0, 12.697, 0.0], [0.0, 0.0, 32.687]], "sites_fractional": [["Ga", 0.9886, 0.9695, 0.4784], ["In", 0.2696, 0.2744, 0.4666], ["Ga", 0.9762, 0.5537, 0.4993], ["In", 0.2198, 0.6979, 0.494], ["Ga", 0.5385, 0.0322, 0.4947], ["In", 0.7384, 0.2125, 0.4795], ["Ga", 0.4765, 0.4601, 0.4931], ["In", 0.7995, 0.7748, 0.4883], ["Sb", 0.1013, 0.3886, 0.4386], ["Sb", 0.4013, 0.1199, 0.4371], ["Sb", 0.1188, 0.8472, 0.4366], ["Sb", 0.3851, 0.6146, 0.4453], ["Sb", 0.6115, 0.3638, 0.4401], ["Sb", 0.8967, 0.1207, 0.4333], ["Sb", 0.6235, 0.8752, 0.4459], ["Sb", 0.887, 0.6312, 0.4313], ["Ga", 0.0081, 0.2566, 0.3873], ["In", 0.249, 0.9949, 0.392], ["Ga", 0.0022, 0.7495, 0.3836], ["In", 0.249, 0.5003, 0.3908], ["Ga", 0.501, 0.2486, 0.3867], ["In", 0.7475, 0.9952, 0.3904], ["Ga", 0.5017, 0.753, 0.3937], ["In", 0.744, 0.4948, 0.3904], ["Sb", 0.1164, 0.125, 0.3399], ["Sb", 0.3836, 0.375, 0.3399], ["Sb", 0.1164, 0.625, 0.3399], ["Sb", 0.3836, 0.875, 0.3399], ["Sb", 0.6164, 0.125, 0.3399], ["Sb", 0.8836, 0.375, 0.3399], ["Sb", 0.6164, 0.625, 0.3399], ["Sb", 0.8836, 0.875, 0.3399], ["Ga", 0.0, 0.0, 0.2913], ["In", 0.25, 0.25, 0.2913], ["Ga", 0.0, 0.5, 0.2913], ["In", 0.25, 0.75, 0.2913], ["Ga", 0.5, 0.0, 0.2913], ["In", 0.75, 0.25, 0.2913], ["Ga", 0.5, 0.5, 0.2913], ["In", 0.75, 0.75, 0.2913], ["Sb", 0.1164, 0.375, 0.2428], ["Sb", 0.3836, 0.125, 0.2428], ["Sb", 0.1164, 0.875, 0.2428], ["Sb", 0.3836, 0.625, 0.2428], ["Sb", 0.6164, 0.375, 0.2428], ["Sb", 0.8836, 0.125, 0.2428], ["Sb", 0.6164, 0.875, 0.2428], ["Sb", 0.8836, 0.625, 0.2428], ["Ga", 0.0, 0.25, 0.1942], ["In", 0.25, 0.0, 0.1942], ["Ga", 0.0, 0.75, 0.1942], ["In", 0.25, 0.5, 0.1942], ["Ga", 0.5, 0.25, 0.1942], ["In", 0.75, 0.0, 0.1942], ["Ga", 0.5, 0.75, 0.1942], ["In", 0.75, 0.5, 0.1942], ["Sb", 0.1164, 0.125, 0.1457], ["Sb", 0.3836, 0.375, 0.1457], ["Sb", 0.1164, 0.625, 0.1457], ["Sb", 0.3836, 0.875, 0.1457], ["Sb", 0.6164, 0.125, 0.1457], ["Sb", 0.8836, 0.375, 0.1457], ["Sb", 0.6164, 0.625, 0.1457], ["Sb", 0.8836, 0.875, 0.1457], ["Ga", 0.9844, 0.0072, 0.0933], ["In", 0.2494, 0.2462, 0.0955], ["Ga", 0.9939, 0.5038, 0.0961], ["In", 0.2398, 0.7577, 0.0957], ["Ga", 0.5003, 0.0037, 0.0977], ["In", 0.7547, 0.2466, 0.0969], ["Ga", 0.4941, 0.5066, 0.101], ["In", 0.7462, 0.7592, 0.0951], ["Sb", 0.1025, 0.3698, 0.048], ["Sb", 0.3913, 0.1304, 0.0447], ["Sb", 0.1003, 0.8703, 0.0401], ["Sb", 0.3858, 0.6306, 0.0518], ["Sb", 0.6093, 0.3818, 0.057], ["Sb", 0.8917, 0.1471, 0.0426], ["Sb", 0.6293, 0.9073, 0.0465], ["Sb", 0.8727, 0.6256, 0.0444], ["Ga", 0.9717, 0.3536, 0.9843], ["In", 0.2858, 0.9593, 0.0089], ["Ga", 0.0141, 0.7075, 0.9931], ["In", 0.2409, 0.5085, 0.0104], ["Ga", 0.5035, 0.2775, 0.0018], ["In", 0.7097, 0.0909, 0.9929], ["Ga", 0.4939, 0.777, 0.0135], ["In", 0.7471, 0.4754, 0.0021], ["O", 0.4036, 0.8685, 0.9817], ["O", 0.3298, 0.7166, 0.8407], ["O", 0.9929, 0.2702, 0.939], ["O", 0.1859, 0.2171, 0.8209], ["O", 0.3042, 0.973, 0.6895], ["O", 0.2639, 0.7717, 0.701], ["O", 0.8016, 0.3037, 0.9037], ["O", 0.7459, 0.0175, 0.591], ["Hf", 0.4993, 0.5409, 0.6685], ["O", 0.1824, 0.3792, 0.5939], ["O", 0.5202, 0.6753, 0.8068], ["Hf", 0.6174, 0.9838, 0.6406], ["Hf", 0.4604, 0.2062, 0.7209], ["O", 0.7944, 0.0749, 0.9382], ["O", 0.3562, 0.6148, 0.7523], ["O", 0.4976, 0.3502, 0.8906], ["O", 0.8617, 0.6276, 0.5222], ["Hf", 0.8128, 0.9362, 0.7237], ["O", 0.036, 0.0453, 0.9093], ["Hf", 0.7089, 0.1733, 0.5773], ["O", 0.3806, 0.9225, 0.8948], ["O", 0.1915, 0.3136, 0.6753], ["Hf", 0.1055, 0.5216, 0.5785], ["Hf", 0.8712, 0.3344, 0.6678], ["O", 0.1003, 0.9911, 0.5153], ["O", 0.6608, 0.4784, 0.9437], ["O", 0.9976, 0.989, 0.5822], ["Hf", 0.8609, 0.9167, 0.5718], ["O", 0.5375, 0.7594, 0.884], ["O", 0.6718, 0.3806, 0.8511], ["Hf", 0.1618, 0.33, 0.7366], ["O", 0.0513, 0.684, 0.6954], ["Hf", 0.416, 0.4582, 0.7558], ["O", 0.4947, 0.7107, 0.6834], ["Hf", 0.379, 0.434, 0.9197], ["O", 0.1185, 0.9815, 0.7361], ["Hf", 0.2433, 0.9023, 0.7424], ["Hf", 0.6925, 0.0445, 0.8894], ["O", 0.7147, 0.6218, 0.5974], ["O", 0.4171, 0.2057, 0.8311], ["O", 0.0603, 0.3705, 0.7896], ["O", 0.7929, 0.4458, 0.5709], ["Hf", 0.0187, 0.5293, 0.683], ["Hf", 0.3483, 0.8746, 0.8404], ["O", 0.6149, 0.3079, 0.5756], ["O", 0.4178, 0.9712, 0.6227], ["O", 0.5585, 0.508, 0.535], ["O", 0.859, 0.793, 0.7455], ["O", 0.623, 0.8067, 0.7638], ["O", 0.6356, 0.1901, 0.8765], ["Hf", 0.3681, 0.8929, 0.5694], ["O", 0.8704, 0.0843, 0.7285], ["O", 0.8253, 0.1065, 0.8622], ["O", 0.2149, 0.2077, 0.5223], ["Hf", 0.3712, 0.6496, 0.5936], ["O", 0.2266, 0.1859, 0.6009], ["Hf", 0.3067, 0.3013, 0.5629], ["O", 0.14, 0.098, 0.6592], ["O", 0.4589, 0.7503, 0.5548], ["O", 0.8703, 0.8009, 0.6206], ["O", 0.8692, 0.4917, 0.6724], ["O", 0.9558, 0.9315, 0.688], ["O", 0.8348, 0.3429, 0.9974], ["O", 0.684, 0.9206, 0.8537], ["O", 0.02, 0.0423, 0.8173], ["Hf", 0.9944, 0.7998, 0.6596], ["O", 0.9713, 0.2054, 0.6682], ["O", 0.4522, 0.5692, 0.914], ["O", 0.9221, 0.8593, 0.8769], ["O", 0.9815, 0.6902, 0.9372], ["O", 0.9787, 0.4695, 0.9468], ["O", 0.5994, 0.1374, 0.6226], ["O", 0.2378, 0.4763, 0.9462], ["Hf", 0.2963, 0.073, 0.6402], ["O", 0.7373, 0.9442, 0.6735], ["O", 0.492, 0.3179, 0.7633], ["O", 0.7718, 0.6961, 0.8292], ["O", 0.1315, 0.6224, 0.9867], ["O", 0.0047, 0.38, 0.7122], ["Hf", 0.7409, 0.179, 0.7462], ["O", 0.5877, 0.8444, 0.6159], ["Hf", 0.9429, 0.3945, 0.8915], ["Hf", 0.8865, 0.6715, 0.78], ["O", 0.4509, 0.9719, 0.5311], ["O", 0.3421, 0.7853, 0.6199], ["Hf", 0.0403, 0.9485, 0.8632], ["O", 0.2422, 0.8062, 0.5427], ["O", 0.8753, 0.2331, 0.7876], ["O", 0.3997, 0.4181, 0.6946], ["O", 0.6402, 0.1193, 0.5183], ["Hf", 0.4031, 0.8471, 0.6728], ["O", 0.0859, 0.4489, 0.8763], ["O", 0.2964, 0.2172, 0.7421], ["Hf", 0.5034, 0.2705, 0.6189], ["O", 0.6915, 0.0154, 0.7553], ["O", 0.5812, 0.4221, 0.6403], ["O", 0.6129, 0.5782, 0.865], ["Hf", 0.4962, 0.8678, 0.9287], ["O", 0.865, 0.5451, 0.8807], ["Hf", 0.6433, 0.4713, 0.5839], ["O", 0.9719, 0.791, 0.5541], ["Hf", 0.1504, 0.7115, 0.8328], ["O", 0.1103, 0.8263, 0.6246], ["O", 0.7925, 0.5323, 0.7802], ["O", 0.0256, 0.2104, 0.5752], ["Hf", 0.5016, 0.7022, 0.7461], ["O", 0.1734, 0.8666, 0.8527], ["Hf", 0.6149, 0.6295, 0.9232], ["O", 0.7479, 0.7083, 0.9174], ["Hf", 0.1851, 0.4411, 0.8261], ["Hf", 0.8626, 0.6674, 0.5806], ["Hf", 0.7495, 0.5218, 0.8392], ["O", 0.4773, 0.4646, 0.8146], ["O", 0.3805, 0.3807, 0.611], ["O", 0.1411, 0.531, 0.6402], ["O", 0.1809, 0.7747, 0.7736], ["Hf", 0.1025, 0.8671, 0.567], ["O", 0.6143, 0.1922, 0.7098], ["O", 0.1788, 0.498, 0.7139], ["O", 0.9697, 0.558, 0.7494], ["O", 0.869, 0.9271, 0.508], ["O", 0.232, 0.9894, 0.5837], ["O", 0.9684, 0.2468, 0.862], ["O", 0.998, 0.4416, 0.5387], ["O", 0.9883, 0.6986, 0.8266], ["Hf", 0.0936, 0.2492, 0.6314], ["O", 0.8657, 0.3997, 0.8301], ["O", 0.4053, 0.1834, 0.6621], ["O", 0.5522, 0.7346, 0.9639], ["O", 0.0758, 0.1921, 0.7456], ["O", 0.274, 0.399, 0.7765], ["O", 0.5236, 0.6051, 0.608], ["Hf", 0.5416, 0.9522, 0.7558], ["Hf", 0.027, 0.0782, 0.7036], ["Hf", 0.267, 0.4401, 0.6508], ["O", 0.3522, 0.5775, 0.6494], ["Hf", 0.6078, 0.7324, 0.5785], ["O", 0.0988, 0.6109, 0.5208], ["O", 0.596, 0.9833, 0.934], ["Hf", 0.4426, 0.5951, 0.8504], ["O", 0.667, 0.2285, 0.7977], ["O", 0.1551, 0.6549, 0.8878], ["Hf", 0.6418, 0.324, 0.9167], ["O", 0.6146, 0.2289, 0.9669], ["O", 0.5303, 0.9487, 0.6918], ["O", 0.8044, 0.2623, 0.6168], ["O", 0.4227, 0.2052, 0.5749], ["O", 0.1718, 0.5777, 0.7994], ["O", 0.9849, 0.6047, 0.6074], ["O", 0.3136, 0.4746, 0.8626], ["Hf", 0.5331, 0.3078, 0.8261], ["Hf", 0.7858, 0.2535, 0.8402], ["O", 0.4171, 0.8432, 0.7418], ["O", 0.4533, 0.086, 0.759], ["O", 0.4203, 0.3634, 0.9716], ["O", 0.2911, 0.982, 0.797], ["O", 0.9876, 0.376, 0.6232], ["Hf", 0.6259, 0.7904, 0.8295], ["Hf", 0.9231, 0.1488, 0.9119], ["Hf", 0.9063, 0.41, 0.7643], ["Hf", 0.1319, 0.1062, 0.5557], ["Hf", 0.3103, 0.1448, 0.7961], ["Hf", 0.0315, 0.1931, 0.8065], ["O", 0.3634, 0.3728, 0.5101], ["O", 0.7433, 0.7917, 0.5515], ["O", 0.8174, 0.2344, 0.5356], ["O", 0.8022, 0.3218, 0.7241], ["Hf", 0.883, 0.7114, 0.8884], ["O", 0.2563, 0.573, 0.5684], ["Hf", 0.1062, 0.56, 0.9293], ["O", 0.4938, 0.8982, 0.8154], ["Hf", 0.2071, 0.6515, 0.7341], ["Hf", 0.9034, 0.3374, 0.5697], ["O", 0.5406, 0.5479, 0.7292]]}, "definitions": "The barrier for holes is the channel's valence edge less the insulator's, and that for electrons is the insulator's conduction edge less the channel's. By our own rule, the glass's valence edge passes over one filled level for every 20 anions, which in oxides usually puts it 0.2 to 0.7 eV under the highest, and with nitrogen can put it further. Its conduction edge passes over up to as many empty levels that are spread over fewer than ten atoms.", "notes_on_the_results": {"caveats": ["The channel has next to no gap in this calculation, and any that the real one has would lower the barrier for electrons."]}, "run_times": ["r²SCAN and HSE06 on the channel's crystal in our DFT code (8 atoms): 296 s on 16 vCPUs (Intel Xeon).", "melt, quench and vibrations of the glass with PET-MAD, 6 runs (99 atoms): 858 to 1,550 s each on 4 vCPUs (AMD EPYC, Intel Xeon).", "r²SCAN relaxation of the glass in our DFT code, 6 runs (99 atoms): 121 to 575 s each on 16 vCPUs (AMD EPYC, Intel Xeon).", "levels of the glass in our DFT code, once with HSE06 and twice with dielectric-dependent PBE0, 6 runs (99 atoms): 457 to 883 s each on 16 vCPUs (AMD EPYC, Intel Xeon).", "melt and quench of the insulator on the channel with PET-MAD, 10 runs (262 atoms): 839 to 2,691 s each on 16 vCPUs (AMD EPYC, Intel Xeon).", "r²SCAN relaxation of the stack in our DFT code, 10 runs (262 atoms): 435 to 2,194 s each on 16 vCPUs (AMD EPYC, Intel Xeon)."]}